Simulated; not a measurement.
{"subject": "The resistance of narrow polycrystalline lines, built up from calculated scattering by phonons, walls and grain boundaries", "material": "NiAl", "structure_type": "CsCl type", "space_group": "Pm-3m (221)", "assumed_line": "The line is assumed, and isn't taken from a real process. It fills a rectangular trench twice as deep as it's wide, at 295 K. Any liner covers both sides and the floor, and carries no current. The conductor is pure and fully ordered. Its grains are randomly oriented, each fills the whole section, and they meet on flat boundaries at right angles to the line. Unless stated, a grain is as long as the conductor is wide, and all four walls scatter every electron diffusely. What liner a conductor really needs isn't calculated.", "method": {"phonons": "Plane-wave PAW DFT, in r²SCAN, PBEsol and LAK (the meta-GGA of Lebeda, Aschebrock and Kümmel), of which the first is the main method. Each functional that has a value relaxed the perfect crystal at 0 K, without spin–orbit coupling, and the linearised Boltzmann equation was solved with its harmonic phonons and their couplings. That leaves out thermal expansion, anharmonicity, point defects, and scattering by other electrons or by spins. The program warns that its PAW datasets aren't fitted to LAK, but in five crystals ones made in the run, with relaxed cores, changed that bulk resistivity by under 0.3%.", "walls": "The section was then solved on the bulk's Fermi surface in the relaxation-time approximation, with each state's transport time from the nearest patch of that solution. Resistivities are averaged over 192 orientations, as for long grains in series. Surface states, confinement and changes of width along the line are left out, so a conductor under 5 nm wide gets no value.", "boundaries": "A boundary's specific resistance is from its Landauer transmission at 300 K in the same functional, less the perfect crystals' ballistic resistance, on a structure that r²SCAN relaxed at its own lattice from learned potentials' proposals. The mean is over clean, asymmetric, high-angle boundaries, drawn at random from those that fit a small cell. So it has no twin, low-angle boundary or impurity, unlike a real line's. The search may have missed a boundary's lowest form. All methods share a conductor's boundaries, so their agreement leaves out that sample's error.", "sum": "That mean, divided by the grains' length, is added to the single crystals' resistivity, by Matthiessen's rule. The resistance is that sum divided by the conductor's area inside any liner. Nothing is fitted to a measurement. In a test of that rule, free electrons with four metals' paths were traced through planes of the same transmission in a 12 nm trench. The lines came out about 3 to 13% over the sum if the planes passed all angles alike, most of all copper's, and 8 to 13% under it if they were smooth thin barriers, which reflect more at grazing angles.", "runs": "The table of runs leaves out the boundaries', the faces' and any other conductor's."}, "lab_checks": {"whole_lines": "No whole line was compared with a measurement. Its parts' methods were, on some conductors, and their errors carry over, not necessarily alike in each conductor.", "bulk": "This method missed its lab check. At room temperature the main method differed from the measured phonon-limited resistivities of 10 compounds by a factor of 1.6 on average (7 too low). Studies of one compound can differ by 70%. It differed from 16 less certain values, most of which include defects' resistance, by a factor of 1.9 on average (15 too low).", "diffuse_walls": "This model passed its lab check on elemental metals' films. With diffuse faces the main method differed from 16 measured rises in resistivity of thin single-crystal films, of 6 elemental metals and nearly all from one laboratory, by 39% on average (12 too low), where our limit for passing is 50%, and gave about half of the one magnet's. It differed from 12 less certain values by a factor of 1.5 on average. An earlier study of this model missed a stricter limit on more films. Lines are unchecked. No compound has a firm check.", "elements'_general_boundaries": "This method missed its lab check. As a share of what measured polycrystals show for each boundary crossed, which is itself uncertain by up to twofold, the median resistance of three to five clean general boundaries was about 110% in Al, 30% in Cu and 30% in Ni. Against less certain measurements it was about 110% in Ag, 50% in Au and 90% in Mo. In Zn the search gave too few boundaries to compare. Earlier studies by this method missed too, as real boundaries in bulk metals resisted more than the calculated ones.", "elements'_coincidence_boundaries": "This method missed its lab check. As a share of what measured polycrystals show for each boundary crossed, which is itself uncertain by up to twofold, the median resistance of clean coincidence boundaries was about 90% in Al, 20% in Cu and 20% in Ni. Against less certain measurements it was about 50% in Au and 80% in Mo. Aluminium's coherent twin resisted 9 times as much as in its one measurement, in each of two programs. Earlier studies by this method missed too, as real boundaries in bulk metals resisted more than the calculated ones.", "compounds'_boundaries": "We found no usable measurement of the resistance of a boundary or fault in such a compound. On elemental metals' clean boundaries this method missed its lab check, as in earlier studies, since real polycrystals resisted up to several times as much."}, "our_tests": "In r²SCAN, this crystal's films and square lines of 5 to 20 nm on the Cartesian axes differ by up to 0.8% between the relaxation-time approximation and a fuller solution.", "doubts": ["Some of these results are doubtful; see the notes after them."], "calculated_inputs": {"r²SCAN": {"bulk_resistivity_averaged_over_directions_uOhm_cm": 5.29, "bulk's_current_weighted_mean_free_path_nm": 19.7, "boundaries_calculated": 24, "their_mean_specific_resistance_fOhm_m2": 0.747, "its_standard_error_percent": 3.2, "their_least_and_most_fOhm_m2": [0.457, 1.03]}, "PBEsol": {"bulk_resistivity_averaged_over_directions_uOhm_cm": 5.34, "bulk's_current_weighted_mean_free_path_nm": 19.2, "boundaries_calculated": 24, "their_mean_specific_resistance_fOhm_m2": 0.716, "its_standard_error_percent": 3.3, "their_least_and_most_fOhm_m2": [0.438, 0.988]}, "LAK": {"bulk_resistivity_averaged_over_directions_uOhm_cm": 5.87, "bulk's_current_weighted_mean_free_path_nm": 18.5, "boundaries_calculated": 24, "their_mean_specific_resistance_fOhm_m2": 0.793, "its_standard_error_percent": 3.1, "their_least_and_most_fOhm_m2": [0.489, 1.09]}}, "trench_widths_nm": [6, 8, 10, 12, 15, 20, 30, 50], "resistivity_with_no_liner_in_r²SCAN_by_width_uOhm_cm": {"phonons": 5.29, "walls": [9.97, 7.6, 6.16, 5.18, 4.18, 3.16, 2.11, 1.25], "boundaries": [12.4, 9.33, 7.47, 6.22, 4.98, 3.73, 2.49, 1.49], "whole": [27.7, 22.2, 18.9, 16.7, 14.4, 12.2, 9.89, 8.03]}, "resistance_by_width_Ohm_per_um": {"with no liner": {"r²SCAN": [3850, 1740, 946, 579, 321, 152, 54.9, 16.1], "PBEsol": [3770, 1700, 929, 570, 316, 150, 54.4, 16.0], "LAK": [4080, 1850, 1010, 619, 344, 164, 59.4, 17.5]}, "with a 0.5 nm liner": {"r²SCAN": [5480, 2240, 1150, 680, 363, 167, 58.1, 16.6], "PBEsol": [5360, 2190, 1130, 668, 358, 164, 57.6, 16.5], "LAK": [5810, 2380, 1230, 727, 389, 179, 62.9, 18.1]}, "with a 1 nm liner": {"r²SCAN": [null, 3000, 1440, 811, 415, 183, 61.6, 17.1], "PBEsol": [null, 2940, 1410, 796, 409, 181, 61.0, 17.0], "LAK": [null, 3190, 1530, 865, 445, 197, 66.6, 18.6]}, "with a 2 nm liner": {"r²SCAN": [null, null, 2460, 1220, 562, 225, 69.7, 18.3], "PBEsol": [null, null, 2410, 1200, 552, 222, 69.0, 18.2], "LAK": [null, null, 2610, 1300, 600, 242, 75.3, 19.9]}}, "in_a_12_nm_trench_with_a_1_nm_liner": {"resistance_by_the_grains'_length_Ohm_per_um": {"a third of the conductor's width": {"r²SCAN": 1460, "PBEsol": 1420, "LAK": 1550}, "the conductor's width": {"r²SCAN": 811, "PBEsol": 796, "LAK": 865}, "three times the conductor's width": {"r²SCAN": 594, "PBEsol": 589, "LAK": 635}, "endless": {"r²SCAN": 486, "PBEsol": 485, "LAK": 520}}, "range_across_methods_at_the_usual_length_as_percent_of_their_mean": 8.4}, "in_a_12_nm_trench_with_calculated_walls": {"method": "DFT gave the Bloch states' reflections at one face under a thin layer, which a learned potential quenched and DFT relaxed, and from those the share of their drift that a thick film loses there (1 for a diffuse face). One minus that is taken as Fuchs' specularity on all four walls of every grain, whatever their orientations, and a loss over 1 is extrapolated. That is only a rough guide, above all where the conductor is narrower than its mean free path.", "lab_check": "This method missed its lab check. The main method differed from 14 measured rises in resistivity of thin single-crystal films, of 6 elemental metals, by a factor of 1.8 on average (all too low), with a guessed roughness or cover and the other face diffuse. In the one magnet it was over fourfold too low. It differed from 12 measured effects of covering or roughening a face by a factor of 2.0 on average, and on differences between one metal's covers did hardly better than predicting none. Nearly all of those measurements are from one laboratory. No compound has a firm check. Earlier calculations of scattering at faces missed too.", "walls": [{"face": "NiAl(110), under a thin quenched layer of SiO2", "trench_has": "no liner", "r²SCAN": {"drift_lost": 0.61, "in_each_sample": [0.62, 0.59], "whole_line's_resistance_against_that_with_diffuse_walls_percent": -13}, "PBEsol": {"drift_lost": 0.59, "in_each_sample": [0.6, 0.58], "whole_line's_resistance_against_that_with_diffuse_walls_percent": -14}, "LAK": {"drift_lost": 0.62, "in_each_sample": [0.63, 0.6], "whole_line's_resistance_against_that_with_diffuse_walls_percent": -12}}, {"face": "NiAl(110), under a thin quenched layer of TaN", "trench_has": "a 1 nm liner", "r²SCAN": {"drift_lost": 1.02, "in_each_sample": [0.98, 1.06], "whole_line's_resistance_against_that_with_diffuse_walls_percent": 1}, "PBEsol": {"drift_lost": 1.01, "in_each_sample": [0.97, 1.06], "whole_line's_resistance_against_that_with_diffuse_walls_percent": 1}, "LAK": {"drift_lost": 1.01, "in_each_sample": [0.98, 1.05], "whole_line's_resistance_against_that_with_diffuse_walls_percent": 0}}]}, "against_copper": {"about": "Copper's line is calculated likewise, in the same trench and functional, from 24 boundaries. Where a ratio stays near 1, a small error moves the widths a long way. Copper's calculated boundaries resist several times less than measured polycrystals imply, and some other metals' came nearer, so a comparison may well favour copper. An equal error in two conductors wouldn't cancel.", "with no liner, against copper with a 2 nm liner, in trenches of 9 to 50 nm": {"resistance_over_copper's_in_r²SCAN_by_width": [null, null, 0.875, 1.09, 1.34, 1.64, 2.01, 2.38], "trench_widths_at_which_it_resists_less_nm": {"r²SCAN": "9 to 11.1", "PBEsol": "9 to 11.1", "LAK": "9 to 10.9"}, "those_in_r²SCAN_if_boundaries_resisted_three_times_as_much": {"in both": "9 to 9.8", "in copper alone": "9 to 16.5"}}, "with a 0.5 nm liner, against copper with a 2 nm liner, in trenches of 9 to 50 nm": {"resistance_over_copper's_in_r²SCAN_by_width": [null, null, 1.07, 1.28, 1.52, 1.8, 2.12, 2.46], "trench_widths_at_which_it_resists_less_nm": {"r²SCAN": "9 to 9.4", "PBEsol": "9 to 9.5", "LAK": "9 to 9.3"}, "those_in_r²SCAN_if_boundaries_resisted_three_times_as_much": {"in both": "none", "in copper alone": "9 to 14.3"}}, "with a 1 nm liner, against copper with a 2 nm liner, in trenches of 9 to 50 nm": {"resistance_over_copper's_in_r²SCAN_by_width": [null, null, 1.33, 1.53, 1.74, 1.97, 2.25, 2.54], "trench_widths_at_which_it_resists_less_nm": {"r²SCAN": "none", "PBEsol": "none", "LAK": "none"}, "those_in_r²SCAN_if_boundaries_resisted_three_times_as_much": {"in both": "none", "in copper alone": "9 to 11.7"}}, "with no liner, against copper with a 1 nm liner, in trenches of 7 to 50 nm": {"resistance_over_copper's_in_r²SCAN_by_width": [null, 1.29, 1.5, 1.65, 1.82, 2.03, 2.28, 2.55], "trench_widths_at_which_it_resists_less_nm": {"r²SCAN": "none", "PBEsol": "none", "LAK": "none"}, "those_in_r²SCAN_if_boundaries_resisted_three_times_as_much": {"in both": "none", "in copper alone": "7 to 9.9"}}, "with a 1 nm liner, against copper with a 1 nm liner, in trenches of 7 to 50 nm": {"resistance_over_copper's_in_r²SCAN_by_width": [null, 2.23, 2.27, 2.31, 2.36, 2.44, 2.56, 2.72], "trench_widths_at_which_it_resists_less_nm": {"r²SCAN": "none", "PBEsol": "none", "LAK": "none"}, "those_in_r²SCAN_if_boundaries_resisted_three_times_as_much": {"in both": "none", "in copper alone": "none"}}}, "conventional_cell_by_method": {"r²SCAN": {"a_A": 2.8638}, "PBEsol": {"a_A": 2.8621}, "LAK": {"a_A": 2.889}}, "primitive_cell_in_r²SCAN": {"vectors_A": [[2.8638, 0.0, 0.0], [0.0, 2.8638, 0.0], [0.0, 0.0, 2.8638]], "fractional_sites": [["Ni", 0.0, 0.0, 0.0], ["Al", 0.5, 0.5, 0.5]]}, "notes_on_the_results": {"doubts": ["At 10 of its 24 boundaries, in one method or more, a crystal's potential in the slab strays from its bulk's by over 0.15 eV somewhere, so the slab may be too short.", "At 6 of its 24 boundaries the cell's grains are distorted to their middles, so a longer cell may give another value."]}, "run_times": ["r²SCAN relaxation of the crystal, with a search for lower electronic states, in the DFT code (2 atoms): 15 s on 16 vCPUs (AMD EPYC).", "PBEsol relaxation of the crystal, with a search for lower electronic states, in the DFT code (2 atoms): 10 s on 32 vCPUs (AMD EPYC).", "LAK relaxation of the crystal, with a search for lower electronic states, in the DFT code (2 atoms): 14 s on 32 vCPUs (AMD EPYC).", "r²SCAN phonons and phonon-limited resistivity, in the DFT code (2 atoms): 120 s on 32 vCPUs (AMD EPYC).", "PBEsol phonons and phonon-limited resistivity, in the DFT code (2 atoms): 98 s on 32 vCPUs (AMD EPYC).", "LAK phonons and phonon-limited resistivity, in the DFT code (2 atoms): 171 s on 32 vCPUs (AMD EPYC)."]}